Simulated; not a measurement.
{"formula": "TlAlSe2", "space_group": "I4/mcm", "property": "infrared spectrum", "method": {"name": "r²SCAN+rVV10, from the harmonic vibrations at Γ and the Born charges, with the response to a field in r²SCAN", "program": "dft", "known_error": "In our tests of r²SCAN on 200 measured infrared and Raman lines of 41 crystals, half of the frequencies were within 1.6% and nine in ten within 7%, soft ones worst, but no intensity was compared with a measurement."}, "notes": ["Only a few kinds of bond are examined in naming a mode's motion, so it may also stretch others.", "The lines are at their harmonic, transverse frequencies. Stability away from Γ wasn't calculated. Intensities are areas, averaged over directions and for a mole of the formula as it's written. A relative one has the largest as 100, and is null where symmetry forbids the line. Brackets give the direction of the field that is absorbed. Only the main shares of the kinetic energy are given.", "The values leave out spin–orbit coupling.", "The remaining notes are on the crystal's structure and ground state.", "The measured crystal that matches it was made under high pressure, and may be only metastable at normal pressure.", "Without spin–orbit coupling, a narrow gap in r²SCAN+rVV10 of a compound of Sb, Te, Hg or Tl can be too wide as well as too narrow.", "With spin–orbit coupling a gap in r²SCAN+rVV10 is usually too narrow, so it needn't be nearer the real one than the gap without."], "caution": "Some of these results are doubtful; see the notes after them.", "structure": {"cell": {"a": 8.073, "c": 6.348}, "sites": [["Tl", "4a", 0, 0, 0.25], ["Al", "4b", 0, 0.5, 0.25], ["Se", "8h", 0.1593, 0.6593, 0]], "relaxed_in": "r²SCAN+rVV10", "starting_structure": "a calculated one from the Materials Project"}, "values": {"infrared_active_lines": 5, "strongest_line_cm-1": 325, "its_intensity_km_per_mol": 590, "total_intensity_km_per_mol": 1189, "highest_polar_longitudinal_frequency_cm-1": 378, "lines": [{"frequency_cm-1": 11, "symmetry": "Eg", "relative_intensity": null, "raman_active": true, "kinetic_energy": "Tl 100%"}, {"frequency_cm-1": 23, "symmetry": "A2u (∥ c)", "relative_intensity": 7, "raman_active": false, "kinetic_energy": "Tl 48%, Se 45%"}, {"frequency_cm-1": 57, "symmetry": "Eu (⊥ c)", "relative_intensity": 21, "raman_active": false, "kinetic_energy": "Tl 46%, Se 46%"}, {"frequency_cm-1": 64, "symmetry": "A2g", "relative_intensity": null, "raman_active": false, "kinetic_energy": "Se 75%, Tl 25%"}, {"frequency_cm-1": 100, "symmetry": "A2g", "relative_intensity": null, "raman_active": false, "kinetic_energy": "Tl 75%, Se 25%"}, {"frequency_cm-1": 106, "symmetry": "B1g", "relative_intensity": null, "raman_active": true, "kinetic_energy": "Se 100%"}, {"frequency_cm-1": 111, "symmetry": "Eg", "relative_intensity": null, "raman_active": true, "kinetic_energy": "Se 81%, Al 18%"}, {"frequency_cm-1": 119, "symmetry": "Eu (⊥ c)", "relative_intensity": 8, "raman_active": false, "kinetic_energy": "Se 95%"}, {"frequency_cm-1": 170, "symmetry": "B2g", "relative_intensity": null, "raman_active": true, "kinetic_energy": "Se 89%"}, {"frequency_cm-1": 175, "symmetry": "B1u", "relative_intensity": null, "raman_active": false, "kinetic_energy": "Se 100%"}, {"frequency_cm-1": 208, "symmetry": "A1g", "relative_intensity": null, "raman_active": true, "kinetic_energy": "Se 100%"}, {"frequency_cm-1": 288, "symmetry": "Eg", "relative_intensity": null, "raman_active": true, "kinetic_energy": "Al 82%, Se 18%", "motion": "stretches Al–Se"}, {"frequency_cm-1": 325, "symmetry": "A2u (∥ c)", "relative_intensity": 100, "raman_active": false, "kinetic_energy": "Al 85%", "motion": "stretches Al–Se"}, {"frequency_cm-1": 352, "symmetry": "Eu (⊥ c)", "relative_intensity": 67, "raman_active": false, "kinetic_energy": "Al 81%, Se 19%", "motion": "stretches Al–Se"}, {"frequency_cm-1": 407, "symmetry": "B2g", "relative_intensity": null, "raman_active": true, "kinetic_energy": "Al 89%", "motion": "stretches Al–Se"}]}, "ground_state": {"method": "r²SCAN+rVV10", "program": "dft", "energy_above_hull_meV_per_atom": 0, "magnetic_order": "none"}, "notes_on_the_results": {"notes": ["By symmetry, the optical modes are A1g + B1g + 2B2g + 3Eg, seen in Raman spectra alone; 2A2u + 3Eu, seen in infrared spectra alone; and 2A2g + B1u, seen in neither.", "The Born charges, as means over directions and each element's atoms, are 2.36 for Tl, 2.40 for Al and −2.38 for Se. A line's dipole needn't follow from the mean Born charges, since their principal values run from 1.88 to 3.44 for Al.", "The lowest vibration at Γ, at 11 cm⁻¹, is too near zero to tell whether the crystal would distort."]}, "run_times": {"this_property": ["r²SCAN+rVV10 finite-difference Γ-point phonons with their ground state, 2 runs (8 atoms): 39 s (5×5×5 k-mesh) and 90 s (8×8×8 k-mesh) on 16 vCPUs (AMD EPYC).", "r²SCAN DFPT permittivity and Born charges with their ground state (8 atoms, 5×5×5 k-mesh, 8×8×8 k-mesh for the density and further k-points of its own for the field's response): 75 s on 16 vCPUs (AMD EPYC).", "Together these used 54 vCPU-minutes."]}}